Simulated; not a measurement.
{"formula": "KH3PO3F", "space_group": "P2_1/c", "property": "electronic permittivity and Born charges", "method": {"name": "HSE06 perturbation theory, with the ions held, on the structure from r²SCAN", "program": "dft", "known_error": "In our tests of HSE06 on 19 crystals without moments, the electronic permittivity was typically 2% from the measured one, and at worst 35% too low, but no tested crystal was molecular or hydrogen-bonded."}, "notes": ["The indices and the reflectance, at normal incidence, hold well below the gap and above the vibrations, and the polarisability is by Clausius and Mossotti's relation. A single permittivity is a mean over directions, and the single index and the reflectance follow from the mean electronic permittivity. The principal indices are listed lowest first, and the birefringence is their spread.", "Tensors have x along a and y in the plane of a and b, and a Born tensor is that of the atom at its site's listed position, with a row for each direction of the field. An element's sites are numbered in the structure's order.", "The structure's stability wasn't tested in HSE06.", "The remaining notes are on the crystal's structure and ground state.", "The gap in r²SCAN is typically 20 to 30% too narrow, by our tests."], "structure": {"cell": {"a": 6.489, "b": 10.817, "c": 7.768, "beta": 125.33}, "sites": [["K", "4e", 0.059, 0.1833, 0.4492], ["H", "4e", 0.2781, 0.0343, 0.8741], ["H", "4e", 0.2844, 0.5586, 0.7334], ["H", "4e", 0.418, 0.7197, 0.0548], ["P", "4e", 0.3968, 0.0425, 0.2062], ["O", "4e", 0.2241, 0.0713, 0.9623], ["O", "4e", 0.337, 0.5095, 0.2177], ["O", "4e", 0.3709, 0.1526, 0.3142], ["F", "4e", 0.255, 0.7303, 0.4569]], "relaxed_in": "r²SCAN", "starting_structure": "a measured one from the Crystallography Open Database"}, "values": {"electronic_permittivity": 2.08, "refractive_index": 1.44, "principal_refractive_indices": [1.431, 1.439, 1.459], "birefringence": 0.028, "reflectance_below_the_gap": 0.033, "electronic_polarisability_Å3_per_formula_unit": 7.04, "electronic_permittivity_tensor": [[2.11, 0, -0.03], [0, 2.05, 0], [-0.03, 0, 2.09]], "born_charges_e": [{"site": "K", "mean": 1.2, "tensor": [[1.22, 0.02, 0.07], [0, 1.18, -0.01], [0.04, 0.02, 1.2]]}, {"site": "H1", "mean": 0.82, "tensor": [[1.11, -0.34, -0.68], [-0.3, 0.46, 0.28], [-0.7, 0.31, 0.89]]}, {"site": "H2", "mean": -0.19, "tensor": [[-0.19, 0.04, 0.02], [0.02, -0.21, 0.01], [0.05, -0.01, -0.16]]}, {"site": "H3", "mean": 0.93, "tensor": [[0.71, -0.38, 0.41], [-0.65, 1.03, -0.72], [0.63, -0.65, 1.04]]}, {"site": "P", "mean": 2.61, "tensor": [[2.6, -0.39, -0.07], [-0.6, 2.36, 0.23], [-0.18, 0.17, 2.87]]}, {"site": "O1", "mean": -1.39, "tensor": [[-1.24, 0.19, 0.42], [0.19, -0.91, -0.09], [0.41, 0.03, -2.03]]}, {"site": "O2", "mean": -1.49, "tensor": [[-2.08, -0.29, 0.01], [-0.41, -1.08, 0.04], [0.09, 0.04, -1.3]]}, {"site": "O3", "mean": -1.5, "tensor": [[-1.25, 0.19, 0.04], [0.12, -1.81, -0.58], [0.04, -0.66, -1.43]]}, {"site": "F", "mean": -0.99, "tensor": [[-0.88, -0.17, -0.23], [-0.38, -1.03, -0.4], [-0.37, -0.36, -1.07]]}]}, "ground_state": {"method": "r²SCAN", "program": "dft", "energy_above_hull_meV_per_atom": 14, "magnetic_order": "none"}, "run_times": {"this_property": ["HSE06 single point (36 atoms, 8 k-points): 21 s on 16 vCPUs (AMD EPYC).", "HSE06 DFPT permittivity and Born charges with their ground state (36 atoms, 8 k-points, further k-points of its own for the field's response): 85 s on 16 vCPUs (AMD EPYC).", "Together these used 28 vCPU-minutes."]}}